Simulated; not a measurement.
{"formula": "CoV2F9", "space_group": "C2", "property": "electric field gradients and quadrupole couplings", "method": {"name": "r²SCAN+U (U = 2.3 eV on Co and 1 eV on V)", "program": "dft", "known_error": "In our tests on 74 crystals, none a known magnet or with a U, 83 quadrupole couplings lay typically 10% from the measured ones, but small ones can be far off, and in four salts with nearly degenerate d orbitals Fe's Mössbauer splittings were mostly 1.6 to 3 times too large."}, "notes": ["The gradients are for atoms at rest. Vzz is the tensor's principal value of largest size. A coupling is the size of eQVzz/h, for the isotope's tabulated quadrupole moment Q (Stone, IAEA, INDC(NDS)-0833, 2021). A site's number counts its element's sites in the structure's order.", "The gradients are those of the magnetic state, whose order, uneven filling of the orbitals or slight distortion can give a site a gradient or an asymmetry that the structure's symmetry forbids. Where it makes a site's atoms differ, the largest is given. An NQR line leaves out the hyperfine field of that order, which would split it.", "The remaining notes are on the crystal's structure and ground state.", "r²SCAN+U can choose the wrong magnetic order, or give one to a crystal that really has none.", "With a U, an order of the d orbitals can distort a crystal far more than it really does."], "caution": "Some of these results are doubtful; see the notes after them.", "structure": {"cell": {"a": 9.477, "b": 5.459, "c": 6.663, "beta": 90.05}, "sites": [["Co", "2a", 0, 0, 0], ["V", "4c", 0.1674, 0.4992, 0.3323], ["F", "2b", 0, 0.4885, 0.5], ["F", "4c", 0.0861, 0.7514, 0.1812], ["F", "4c", 0.0875, 0.2686, 0.1719], ["F", "4c", 0.1715, 0.0106, 0.8223], ["F", "4c", 0.2456, 0.7337, 0.5082]], "relaxed_in": "r²SCAN+U (U = 2.3 eV on Co and 1 eV on V)", "starting_structure": "a calculated one, made by putting other elements into a structure from the Materials Project or the Crystallography Open Database and relaxing it with the learned potential PET-OMat"}, "values": {"sites": {"Co": {"Vzz_1e21_V_per_m2": 8.97, "asymmetry": 0.04, "isotope": "59Co", "quadrupole_coupling_size_MHz": 91.1, "highest_NQR_line_MHz": 19.5}, "V": {"Vzz_1e21_V_per_m2": -6.58, "asymmetry": 0.89, "Vzz_axis": "towards a neighbouring F", "isotope": "51V", "quadrupole_coupling_size_MHz": 8.27, "highest_NQR_line_MHz": 1.62}, "F1": {"Vzz_1e21_V_per_m2": 11.7, "asymmetry": 0.0}, "F2": {"Vzz_1e21_V_per_m2": 12.5, "asymmetry": 0.22}, "F3": {"Vzz_1e21_V_per_m2": 10.6, "asymmetry": 0.2}, "F4": {"Vzz_1e21_V_per_m2": 11.9, "asymmetry": 0.41}, "F5": {"Vzz_1e21_V_per_m2": 10.7, "asymmetry": 0.09}}}, "ground_state": {"method": "r²SCAN+U", "program": "dft", "energy_above_hull_meV_per_atom": 31, "magnetic_order": "ferromagnetic"}, "notes_on_the_results": {"notes": ["By Löwdin's projections, V's d orbitals hold 2.97 electrons, and dxy + dx²−y² − (dxz + dyz)/2 − dz² is −0.53, with z along the axis of Vzz. These counts move charge from anions to cations, so they compare only between sites with like neighbours, and to about 0.03 electron. A positive imbalance makes Vzz more positive, but uneven p orbitals, which aren't counted, often outweigh it.", "At Co, F1, F2, F3, F4 and F5, a coarser mesh of k-points may change the gradient by up to a quarter, or by 0.04 × 10²¹ V/m² where it is small.", "Where the asymmetry is near 1, Vzz's sign and axis say little.", "The remaining notes are on the crystal's structure and ground state.", "The crystal's relaxation began in space group P-3m1 with 12 atoms in the primitive cell, and didn't keep that symmetry.", "The electrons with a U may settle in several states, and this is the lowest that a search found in this cell.", "The ground state's Fermi level lies about 0.3 eV below a gap of about 0.7 eV, with 1 hole between them for every 12 atoms.", "The crystal comes out as a metal with its U, which suits insulators: a U favours moments, and an order of charges or orbitals that would open a gap can be missed."]}, "run_times": {"this_property": ["r²SCAN+U single point with electric field gradients, 2 runs (12 atoms, spin-polarised): 79 s (486 k-points) and 3.4 min (1,152 k-points) on 16 vCPUs (AMD EPYC).", "r²SCAN+U single point (12 atoms, 864 k-points, spin-polarised): 2.2 min on 16 vCPUs (AMD EPYC).", "Together these used 1.9 vCPU-hours."]}}